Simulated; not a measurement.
{"film": "amorphous Ga–Zn oxide (Ga:Zn = 5:1)", "defect": "one H in an oxygen vacancy", "method": "Plane-wave PAW DFT in VASP 6.6.1, with the potentials In_d, Ga_d_GW, Zn, O and H, at 450 eV, in a periodic amorphous cell of about 72 metal atoms, made self-consistent at the one k-point (¼, ¼, ¼). Each run begins with a rough one in PBEsol, which in a charged cell gives a BRMIX warning, as it starts from neutral atoms. Every run is a single point at a structure that r²SCAN relaxed in our DFT code, in a cell that a learned potential had quenched. A defect's structure is a minimum from a search about one site. It needn't be the lowest there, nor its charge the stable one. The cell has one defect for about 100 O, and a uniform background cancels any charge. Its O are matched to the perfect film's by the least movement, which also names any vacant site, and a distance from the defect is from the nearest of that site and its H. r²SCAN and LAK are meta-GGAs, and HSE06 is a screened hybrid. A quadrupole coupling, as NMR sees it, is C_Q = eQV_zz/h, where V_zz is the largest principal value in size of the electric field gradient at the nucleus, with the atoms at rest and no spin. η is that tensor's asymmetry, from 0 to 1, and near 1 the sign of C_Q means little. Q is 2.85783 for ²H, −25.58 for ¹⁷O, 772 for ¹¹⁵In, 107 for ⁷¹Ga and 122 for ⁶⁷Zn, in mb (Pyykkö, Mol. Phys. 116, 1328, 2018), the last good to 8%. The cores are frozen, so their polarisation is left out. The atoms described are any H, any hydroxyl's O, the nearest metal to any H on metal and, where electrons are trapped, the nearby metal or pair of metals whose spheres gain most s electrons in r²SCAN. Beside an H, those must also match the metals that hold the electrons in our DFT code. If that leaves no O or no metal, the most changed one is added, which is that within 4 Å whose 1s level the defect moves most, up or down. In, Ga and Zn count as bonded to O within 2.65, 2.35 and 2.5 Å, and to H within 2.45, 2.2 and 2.25, and H to O within 1.3.", "film's_making": "The film is modelled by 8 cubic, periodic and stoichiometric cells of 174 atoms, with no surface and no hydrogen of their own. A learned potential cooled each from a melt, at 10 K/ps from 1,900 to 700 K, at no pressure. r²SCAN relaxed the cells to zero pressure, though a cube keeps a shear stress of about 1 GPa, and aged them: it put a vacancy (neutral, and +2) or a proton at each O, or a hydride beside each metal atom, relaxed, undid that and relaxed again, and kept any form that was over 0.04 eV lower with no O–O or metal–metal bond. A wider search can still find lower ones. A sputtered or ALD film isn't made so, and its structure may differ.", "known_errors": "Against PySCF's r²SCAN with all electrons in 11 small molecules, the gradients at In, Ga and Zn were on average 10 to 12% too small with the usual potentials, and 2 to 4% with semicore ones, which free the next s and p shells. With either they were about 4% too small at O, and 3% too large at H. In four cells of amorphous InGaZnO₄, semicore potentials raised In's by 10%, Ga's by 9% and Zn's by 4%. No value here is corrected for that. In five defects' cells with the usual potentials, a cutoff of 600 eV or four k-points moved an element's in r²SCAN by under 1% on average. No larger cell was tried, and no second code has repeated a film.", "lab_check": "Against seven measured couplings of Zn, Ga and O in crystalline oxides and hydroxides, r²SCAN's median miss was 20%, which misses our bar of 15%, LAK's 20% and HSE06's 18%. r²SCAN's were 20 to 26% too small at three Ga, 43% at the one Zn, and up to 17% too large at three O. With semicore potentials, which we tried afterwards, its median miss was 18%. We found none at In or H, or in a film.", "series": "Quadrupole couplings: single H atoms in oxygen vacancies in amorphous Ga–Zn oxide (Ga:Zn = 5:1)", "cell": {"name": "cell 2, site 115", "atoms_with_no_defect": "Ga60 Zn12 O102", "side_Å": 12.89, "film's_density_g/cm³": 5.2}, "charge": "+1", "hydrogen_is": "H on metal", "metals_about_the_vacant_site_in_the_perfect_film": "Ga3", "atoms_within_4_Å_of_the_defect_or_described_below,_by_their_numbers_in_this_cell,_xyz_in_Å": "the vacant site: -0.40 -0.39 -0.27; H 173: 0.00 0.00 0.00; Ga 40: -0.22 0.70 1.36; O 163: -2.48 -1.06 0.35; Ga 48: 1.83 -1.32 -0.55; Ga 19: -2.26 -1.59 -1.38; O 78: 2.56 0.10 0.45; O 79: 1.39 -0.77 -2.22; O 100: 0.48 2.44 1.35; O 161: 1.24 -2.52 0.65; O 133: -2.12 1.90 -0.38; O 83: 0.01 -0.38 2.86; Zn 68: 2.12 2.02 0.18; O 92: -2.45 -0.07 -2.43; O 72: -1.91 1.08 2.10; O 75: 1.51 2.14 -1.61; O 106: -1.09 -2.57 -2.35; Ga 38: -3.10 0.79 0.73; Zn 62: 1.36 -1.64 2.57; Ga 21: -2.49 -2.65 1.46; Ga 29: 2.27 0.80 -2.61; Ga 42: -2.57 1.77 -2.14; O 101: -1.88 -3.75 -0.13; Zn 66: 0.34 -2.01 -3.59; Zn 67: -1.31 3.58 0.49; Ga 57: 0.17 3.25 -2.22; Ga 25: -1.69 -0.16 3.60", "nuclei": [{"nucleus": "²H of atom 173", "is": "an H on metal", "neighbours_(and_how_many_O_each_metal_has)": "Ga at 1.55 Å (3 O); nearest O at 2.60 and 2.72 Å", "C_Q_MHz": {"r²SCAN": 0.08, "LAK": 0.083, "HSE06": 0.081}, "η": {"r²SCAN": 0.1, "LAK": 0.1, "HSE06": 0.1}}, {"nucleus": "¹⁷O of atom 79", "is": "the most changed O within 4 Å", "neighbours_(and_how_many_O_each_metal_has)": "Ga at 1.81 Å (4 O), Ga at 1.84 Å (4 O), Zn at 2.12 Å (5 O)", "from_the_defect_Å": 2.68, "in_the_perfect_film": "Ga at 1.84 Å (4 O), Ga at 1.86 Å (4 O), Ga at 2.16 Å (5 O), Zn at 2.29 Å (5 O)", "moved_from_there_Å": 0.52, "in_the_perfect_film_in_r²SCAN": {"C_Q_MHz": 3.56, "η": 0.9}, "C_Q_MHz": {"r²SCAN": 5.18, "LAK": 4.87, "HSE06": 5.33}, "η": {"r²SCAN": 0.64, "LAK": 0.68, "HSE06": 0.63}}, {"nucleus": "⁷¹Ga of atom 40", "is": "the nearest metal to an H on metal", "neighbours": "O at 1.86, 1.87 and 1.88 Å; H at 1.55 Å; nearest metal Ga at 2.81 Å", "from_the_defect_Å": 1.55, "in_the_perfect_film": "O at 1.85, 1.85, 1.86 and 1.87 Å; nearest metal Ga at 2.80 Å", "moved_from_there_Å": 0.22, "in_the_perfect_film_in_r²SCAN": {"C_Q_MHz": 14.2, "η": 0.39}, "C_Q_MHz": {"r²SCAN": -27.6, "LAK": -27.5, "HSE06": -28.1}, "η": {"r²SCAN": 0.93, "LAK": 0.94, "HSE06": 0.94}}], "other_atoms_within_4_Å": {"columns": "the atom (and its neighbours), its distance from the defect in Å, C_Q in MHz in the perfect film in r²SCAN, the same here in r²SCAN, LAK and HSE06, and η here in r²SCAN", "rows": ["O 163 (Ga3, was Ga4) 2.27 2.76 5.24 4.94 5.39 0.14", "Ga 48 (4 O) 2.32 -16.9 -30.7 -30.9 -31.9 0.78", "Ga 19 (4 O) 2.48 -24.0 -26.8 -26.9 -28.0 0.64", "O 78 (Ga2Zn) 2.60 2.95 2.38 2.22 2.51 0.58", "O 100 (Ga2Zn2) 2.83 -4.60 -3.44 -3.26 -3.60 0.51", "O 161 (Ga2Zn) 2.84 -4.21 -3.65 -3.39 -3.83 0.96", "O 133 (Ga2Zn) 2.87 5.04 5.47 5.14 5.62 0.13", "O 83 (Ga2Zn) 2.88 5.41 5.17 4.82 5.34 0.34", "Zn 68 (4 O) 2.94 -24.8 -24.6 -24.7 -25.6 0.78", "O 92 (Ga3) 3.00 5.59 5.83 5.40 6.05 0.40", "O 72 (Ga4) 3.04 2.72 2.26 2.18 2.33 0.33", "O 75 (Ga2Zn) 3.07 5.53 5.61 5.24 5.79 0.22", "O 106 (Ga2Zn) 3.09 5.00 5.18 4.77 5.42 0.70", "Ga 38 (5 O) 3.11 -24.2 -20.4 -20.5 -21.1 0.64", "Zn 62 (4 O) 3.34 40.3 38.6 39.1 39.0 0.82", "Ga 21 (5 O) 3.53 -18.7 9.0 8.9 9.2 0.92", "Ga 29 (4 O) 3.55 9.5 6.4 6.4 6.6 0.33", "Ga 42 (4 O) 3.59 -14.8 -17.0 -16.9 -17.8 0.58", "O 101 (Ga3) 3.67 4.98 4.99 4.75 5.13 0.43", "Zn 66 (5 O) 3.77 -23.9 -18.2 -18.5 -19.0 0.12", "Zn 67 (5 O) 3.85 11.1 -9.7 -10.0 -10.2 0.83", "Ga 57 (4 O) 3.95 14.1 15.5 15.5 16.1 0.76", "Ga 25 (5 O) 3.98 -13.8 11.6 11.7 12.0 0.91"]}, "run_times": ["r²SCAN ground state, with core levels and field gradients, in VASP, 2 runs (174 atoms): 461 to 493 s each on 16 vCPUs (Intel Xeon).", "LAK ground state, with core levels and field gradients, in VASP (174 atoms): 634 s on 16 vCPUs (AMD EPYC).", "HSE06 ground state, with core levels and field gradients, in VASP (174 atoms): 3,354 s on 16 vCPUs (AMD EPYC)."]}